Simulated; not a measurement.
{"formula": "PbSbSe2F", "space_group": "P4/nmm", "property": "effective masses", "method": {"name": "r²SCAN+rVV10 without spin–orbit coupling or phonons, as the bare bands' conductivity masses, averaged over each edge's carriers at 300 K", "program": "The DFT code and BoltzTraP2 26.3.1"}, "notes": ["A carrier's mass is the harmonic mean over directions.", "The distance to the next band is the least at one k-point, among the states within 0.1 eV of the edge.", "Spin–orbit coupling on its heavy atoms can change the masses markedly.", "Coordinates of k are in the reciprocal axes of the conventional cell.", "The remaining notes are on the crystal's structure and ground state.", "The ground state's two gaps alone don't show whether spin–orbit coupling has inverted the bands.", "Without spin–orbit coupling, the gap in r²SCAN+rVV10 of a compound of Pb, Bi or Po can be far wider than the real one, as it is in PbTe and Bi₂Te₃.", "With spin–orbit coupling a gap in r²SCAN+rVV10 is usually too narrow, unless the bands are inverted, so it needn't be nearer the real one than the gap without."], "caution": "Some of these results are doubtful; see the notes after them.", "structure": {"origin_choice": 2, "cell": {"a": 4.083, "c": 14.238}, "sites": [["Pb", "2c", 0.25, 0.25, 0.1066], ["Sb", "2c", 0.25, 0.25, 0.6307], ["Se", "2c", 0.25, 0.25, 0.3891], ["Se", "2c", 0.25, 0.25, 0.8086], ["F", "2a", 0.75, 0.25, 0]], "relaxed_in": "r²SCAN+rVV10", "starting_structure": "a calculated one from the Alexandria database"}, "values": {"electron_mass_mₑ": 0.15, "electron_masses_by_direction_mₑ": {"in the ab plane": 0.1, "along c": 15}, "electron_density_of_states_mass_mₑ": 1.2, "effective_density_of_conduction_states_at_300_K_per_cm3": 3.5e+19, "conduction_bottom_at": "near k = (0.48, 0, 0.5)", "distance_to_the_next_conduction_band_eV": 0.0, "hole_mass_mₑ": 0.062, "hole_masses_by_direction_mₑ": {"in the ab plane": 0.041, "along c": 9.1}, "hole_density_of_states_mass_mₑ": 0.5, "effective_density_of_valence_states_at_300_K_per_cm3": 9e+18, "valence_top_at": "near k = (0.48, 0, 0.5)", "distance_to_the_next_valence_band_eV": 0.04}, "ground_state": {"method": "r²SCAN+rVV10", "program": "dft", "energy_above_hull_meV_per_atom": 6, "magnetic_order": "none"}, "notes_on_the_results": {"notes": ["Spin–orbit coupling may invert these bands, which would make these masses false.", "A check of the slopes at some points suggests that the interpolation makes the electrons about 7% too light."], "on_the_method": {"known_error": "Spin–orbit coupling takes much of this crystal's gap, so these masses can be far off, which our tests don't cover."}}, "run_times": {"this_property": ["r²SCAN+rVV10 single point with band energies, 2 runs (10 atoms, 128 k-points): 15 s (bands at 2 k-points) and 17 s (bands at 30 k-points) on 4 vCPUs (Intel Xeon).", "r²SCAN+rVV10 single point with band energies, 5 runs (10 atoms, 128 k-points): from 6 s (bands at 94 k-points) to 17 s (bands at 244 k-points) on 16 vCPUs, summing to 49 s.", "BoltzTraP2, band interpolation and Boltzmann transport (10 atoms, 6 bands, 578 irreducible k-points): 10 s on 4 vCPUs (AMD EPYC).", "Together these used 16 vCPU-minutes."]}}